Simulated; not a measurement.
{"formula": "La2RhIr3Si4", "space_group": "P-4m2", "property": "optical response and colour of a metal", "method": {"name": "r²SCAN", "program": "dft", "known_error": "In our tests on 21 metals, its reflectance near 633 nm missed the measured one by 4 percentage points in the median, but by 19 to 28 in copper, TiN and AuAl₂, and in an earlier test by 38 in VN."}, "notes": ["The spectrum is that of independent particles, without local fields or spin–orbit coupling. The free electrons' damping isn't calculated, but taken as 0.1 eV. The transitions between bands are smeared by 0.1 eV, and their lifetimes, which would smooth peaks and dips, are left out.", "A reflectance is a flat surface's at normal incidence, and the colour is that of its mirror reflection in daylight. They and ε are means over polarisations. The film is free-standing and has that mean ε, and the sunlight is AM1.5G. The sphere is far smaller than the wavelength, and a value for a range is a mean over photon energy.", "r²SCAN misplaces the f levels of La, so the transitions from or to them are unreliable.", "The lowest plasmon is taken as the first energy at which ε₁ rises through zero with an ε₂ under 2, or under 5 if that zero is sharp. The strongest peak of energy loss can lie far higher. Over 8 eV ε₁ often grazes zero, so the plasmon can be many eV wide, and another zero could have counted. Its energy hasn't been tested against measurement."], "structure": {"cell": {"a": 4.209, "c": 9.936}, "sites": [["La", "2g", 0, 0.5, 0.2562], ["Rh", "1a", 0, 0, 0], ["Ir", "1b", 0.5, 0.5, 0], ["Ir", "2g", 0, 0.5, 0.6264], ["Si", "1c", 0.5, 0.5, 0.5], ["Si", "1d", 0, 0, 0.5], ["Si", "2g", 0, 0.5, 0.8734]], "relaxed_in": "r²SCAN", "starting_structure": "a calculated one from the Alexandria database"}, "values": {"unscreened_plasma_energy_of_free_electrons_eV": 3.85, "least_unscreened_plasma_energy_over_polarisations_eV": 2.01, "polarisation_of_plasmon_and_onset": "across c", "lowest_plasmon_eV": 16.38, "interband_onset_eV": null, "reflectance_percent": {"450 nm": 41, "550 nm": 49, "633 nm": 50, "650 nm": 51}, "permittivity_at_633_nm": {"ε1": -0.55, "ε2": 15}, "interband_ε2": {"0.5 eV": 37, "0.75 eV": 32, "1 eV": 45, "1.25 eV": 33, "1.5 eV": 28, "2 eV": 15, "3 eV": 12, "5 eV": 8.4}, "plasmonic_quality_−ε1/ε2_at_633_nm": 0.04, "colour_CIELAB": {"L*": 75, "a*": 0, "b*": 8, "C*": 8}, "sunlight_absorbed_by_an_opaque_piece_percent": 44, "daylight_through_a_10_nm_film_percent": 31, "width_of_hyperbolic_range_eV": 0.0, "absorption_of_a_small_sphere_in_water_um2_per_um3": {"400 to 700 nm": 18, "700 to 1350 nm": 5.4}, "mean_interband_ε2_from_800_to_2500_nm": 36}, "ground_state": {"method": "r²SCAN", "program": "dft", "energy_above_hull_meV_per_atom": 21, "magnetic_order": "none"}, "notes_on_the_results": {"notes": ["The free electrons' plasma energy is 3.85 eV (4.5 across c and 2.0 along c). The plasmon is given for light polarised across c, where the crystal conducts best. That polarisation's ε₁ first rises through zero at 1.84 eV, but with an ε₂ of 14 that is too damped to count as a plasmon. The lowest zero that is sharp, or has little loss, is the plasmon at 16.38 eV.", "Up to 8 eV, the mean ε₂ of the transitions between bands has local peaks of 46 at 1.0 eV and 9.8 at 5.4 eV. For light polarised across c, the ε₂ of the transitions between bands is already over 1 at 0.3 eV, the lowest energy that is looked at, so no onset is given. A clear window, in which it stays under 1 just above the plasmon, is looked for only where the plasmon lies under 5 eV.", "At 633 nm, by axis, ε is 2.3 + 15i across c and −6.2 + 14i along c. Depending on the polarisation, it reflects 46% across c and 58% along c, a contrast of 12 points.", "The absorption of a small sphere of it in water has no strong, clear peak between 0.5 and 5 eV, but rises to 40 μm² per μm³ by 5 eV. The sphere's plasmon needs ε₁ near −3.5 and a small ε₂.", "From 0.3 eV, the lowest energy that is looked at, to 1.10 eV, ε₁ is negative for one polarisation and positive for another, and that is the widest of several such stretches. But to count as hyperbolic it has to be larger in size than ε₂ in both, and no such range is 0.05 eV wide. Within that stretch it comes nearest at 0.45 eV, where ε is −62 + 54i across c and 37 + 49i along c.", "The remaining notes are on the crystal's structure and ground state.", "Another structure of this formula, one built by analogy with a form of Nd₂Ru₃RhSi₄, in space group P-4m2 too but with its atoms arranged differently, lies 21 meV per atom below the crystal."]}, "run_times": {"this_property": ["r²SCAN single point with independent-particle optics (10 atoms, 300 k-points, 75-point k-mesh for the optics, 153 bands, k·p interpolation between the k-points): 81 s on 4 vCPUs (AMD EPYC)."]}}